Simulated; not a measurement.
{"formula": "LiBaAgGeS4", "space_group": "I-4", "property": "electric field gradients and quadrupole couplings", "method": {"name": "r²SCAN", "program": "dft", "known_error": "In our tests on 74 crystals, 83 quadrupole couplings of various elements lay typically 10% from the measured ones, and within 25% four times in five, though small ones can be far off."}, "notes": ["The gradients are for atoms at rest. Vzz is the tensor's principal value of largest size. A coupling is the size of eQVzz/h, for the isotope's tabulated quadrupole moment Q (Stone, IAEA, INDC(NDS)-0833, 2021).", "The remaining notes are on the crystal's structure and ground state.", "r²SCAN puts Cu's and Ag's filled d levels too high, so such a compound's gap is typically 0.6 to 1.1 eV too narrow, and can close."], "structure": {"cell": {"a": 6.73, "c": 8.157}, "sites": [["Li", "2a", 0, 0, 0], ["Ag", "2b", 0, 0, 0.5], ["Ba", "2c", 0, 0.5, 0.25], ["Ge", "2d", 0, 0.5, 0.75], ["S", "8g", 0.1832, 0.3025, 0.9068]], "relaxed_in": "r²SCAN", "starting_structure": "a calculated one from the Open Quantum Materials Database"}, "values": {"sites": {"Li": {"Vzz_1e21_V_per_m2": 0.163, "asymmetry": 0.0, "Vzz_axis": "along c", "isotope": "7Li", "quadrupole_coupling_size_MHz": 0.158, "highest_NQR_line_MHz": 0.079}, "Ag": {"Vzz_1e21_V_per_m2": 12.1, "asymmetry": 0.0}, "Ba": {"Vzz_1e21_V_per_m2": -1.65, "asymmetry": 0.0, "isotope": "137Ba", "quadrupole_coupling_size_MHz": 9.44, "highest_NQR_line_MHz": 4.72}, "Ge": {"Vzz_1e21_V_per_m2": 0.43, "asymmetry": 0.0, "isotope": "73Ge", "quadrupole_coupling_size_MHz": 2.04, "highest_NQR_line_MHz": 0.341}, "S": {"Vzz_1e21_V_per_m2": 13.3, "asymmetry": 0.36, "isotope": "33S", "quadrupole_coupling_size_MHz": 22.2, "highest_NQR_line_MHz": 11.4}}}, "ground_state": {"method": "r²SCAN", "program": "dft", "energy_above_hull_meV_per_atom": 0, "magnetic_order": "none"}, "run_times": {"this_property": ["r²SCAN single point with electric field gradients (8 atoms, 192 k-points): 11 s on 4 vCPUs (Intel Xeon)."]}}